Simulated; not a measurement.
{"formula": "Ce8Sb2S15", "space_group": "I4_1cd", "property": "a calculation that gave no result", "of": "relaxed structure and ground state", "method": {"name": "optB86b-vdW", "program": "VASP 6.6.1", "in_general": "The crystal is relaxed with density functional theory in VASP, a plane-wave PAW code, using optB86b-vdW, a nonlocal van der Waals functional, with spin. DFT starts from a learned potential's guess (PET-MAD or PET-OMat) where that lies near the starting structure, and from the starting structure too where the guess goes far. A few collinear magnetic orders are tried wherever a moment survives, and the relaxation keeps the starting symmetry unless such an order lowers it. All this is at 0 K, for perfectly ordered crystals, without zero-point energy, spin–orbit coupling or a Hubbard U. VASP gives the energies, forces and stresses, and our own optimiser moves the atoms and the cell, with the stress corrected for the finite cutoff."}, "notes": ["Its times may leave out other runs that it had begun."], "structure": {"relaxed_in": null, "starting_structure": "a measured one from the Crystallography Open Database", "before_relaxation": {"space_group": "I4_1cd", "cell": {"a": 15.787, "c": 19.799}, "sites": [["Ce", "16b", 0.0189, 0.1498, 0], ["Ce", "16b", 0.0196, 0.3455, 0.8804], ["Ce", "16b", 0.1383, 0.2067, 0.248], ["Ce", "16b", 0.1424, 0.3506, 0.0671], ["Sb", "16b", 0.1028, 0.2844, 0.6651], ["S", "8a", 0, 0, 0.0689], ["S", "16b", 0.0235, 0.1714, 0.3612], ["S", "16b", 0.0267, 0.3267, 0.5164], ["S", "16b", 0.0367, 0.3487, 0.1914], ["S", "16b", 0.038, 0.1475, 0.6945], ["S", "16b", 0.1569, 0.1666, 0.1011], ["S", "16b", 0.1589, 0.2464, 0.9411], ["S", "16b", 0.1606, 0.3267, 0.7778]]}}, "notes_on_the_results": {"notes": ["It was stopped before it finished."]}, "run_times": {"this_calculation": ["The learned potential PET-MAD, first guess at the structure, which DFT may not use (100 atoms): 19 s on 4 vCPUs (AMD EPYC).", "VASP, optB86b-vdW single point, unfinished (100 atoms, 4 k-points, spin-polarised, light settings): 10 h on 32 vCPUs (Intel Xeon).", "Together these used 320 vCPU-hours."]}}